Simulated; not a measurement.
{"formula": "C8H20N2O9", "space_group": "C2/c", "property": "effective masses", "method": {"name": "r²SCAN+rVV10 without spin–orbit coupling or phonons, as the bare bands' conductivity masses, averaged over each edge's carriers at 300 K", "program": "The DFT code and BoltzTraP2 26.3.1"}, "notes": ["A carrier's mass is the harmonic mean over directions.", "The distance to the next band is the least at one k-point, among the states within 0.1 eV of the edge.", "A density-of-states mass gives the effective density of states at 300 K, and can lie under the conductivity mass where a band isn't parabolic.", "Values are capped at 50 mₑ. A heavier mass is only rough, and the interpolation's noise can make it far too light.", "Coordinates of k are in the reciprocal axes of the conventional cell.", "The remaining notes are on the crystal's structure and ground state.", "In a crystal of molecules, the gap in r²SCAN+rVV10 was typically 35 to 45% narrower than by G₀W₀ in our tests."], "values": {"electron_mass_mₑ": 15, "electron_masses_by_direction_mₑ": {"along b": 5.8, "at 2° from c": 46, "at 2° from the normal to the bc plane": "over 50"}, "electron_density_of_states_mass_mₑ": 12, "effective_density_of_conduction_states_at_300_K_per_cm3": 1e+21, "conduction_bottom_at": "zone-boundary point k = (1, 0, 0)", "distance_to_the_next_conduction_band_eV": 0.0, "hole_mass_mₑ": 5.5, "hole_masses_by_direction_mₑ": {"along b": 1.9, "at 8° from c": "over 50", "at 8° from the normal to the bc plane": "over 50"}, "hole_density_of_states_mass_mₑ": 13, "effective_density_of_valence_states_at_300_K_per_cm3": 1.1e+21, "valence_top_at": "zone-boundary point k = (0.5, 0.5, 0)", "distance_to_the_next_valence_band_eV": 0.0}, "structure": {"cell": {"a": 17.53, "b": 5.638, "c": 14.059, "beta": 102.13}, "sites": [["C", "8f", 0.08, 0.0141, 0.0838], ["C", "8f", 0.0862, 0.2369, 0.5416], ["C", "8f", 0.179, 0.3281, 0.8478], ["C", "8f", 0.2282, 0.1064, 0.8709], ["H", "8f", 0.0286, 0.263, 0.2144], ["H", "8f", 0.0604, 0.4197, 0.8165], ["H", "8f", 0.0762, 0.4319, 0.0697], ["H", "8f", 0.0807, 0.1537, 0.7755], ["H", "8f", 0.0837, 0.1931, 0.8963], ["H", "8f", 0.1871, 0.4119, 0.7806], ["H", "8f", 0.1916, 0.4586, 0.9061], ["H", "8f", 0.213, -0.0235, 0.8123], ["H", "8f", 0.2184, 0.0233, 0.9375], ["H", "8f", 0.2101, 0.3499, 0.1194], ["O", "4e", 0, 0.3687, 0.25], ["O", "8f", 0.0764, 0.0338, 0.1711], ["O", "8f", 0.0744, 0.4052, 0.6016], ["O", "8f", 0.0795, 0.1826, 0.0249], ["O", "8f", 0.1007, 0.2664, 0.4617], ["N", "8f", 0.0948, 0.2685, 0.8337]], "relaxed_in": "r²SCAN+rVV10", "starting_structure": "a measured one from the Crystallography Open Database"}, "ground_state": {"method": "r²SCAN+rVV10", "program": "dft", "energy_above_hull_meV_per_atom": 104, "magnetic_order": "none"}, "notes_on_the_results": {"notes": ["Electrons, whose edge lies at the zone-boundary point k = (1, 0, 0): 5.79 mₑ along b, 45.5 at 2° from c and 250 at 2° from the normal to the bc plane, with a harmonic mean of 15.1. Their density-of-states mass, with all bands and valleys, is 11.8 mₑ. At the edge's own wavevector, the next band lies 0.03 eV higher. Among the states within 0.1 eV of the edge, that vertical distance falls to zero.", "Holes, whose edge lies at the zone-boundary point k = (0.5, 0.5, 0): 1.85 mₑ along b, 150 at 8° from c and 370 at 8° from the normal to the bc plane, with a harmonic mean of 5.46. Their density-of-states mass, with all bands and valleys, is 12.7 mₑ. At the edge's own wavevector, the next band lies 0.01 eV lower. Among the states within 0.1 eV of the edge, that vertical distance falls to zero."], "on_the_method": {"known_error": "We have no test on crystals of molecules or on bands as narrow as its electrons' and holes', whose masses depend strongly on the functional, and whose real carriers often hop as small polarons."}}, "run_times": {"this_property": ["r²SCAN+rVV10 single point with band energies, 5 runs (78 atoms, 16 k-points): from 25 s (bands at 30 k-points) to 1.8 min (bands at 320 k-points) on 16 vCPUs, summing to 4.2 min.", "BoltzTraP2, band interpolation and Boltzmann transport (78 atoms, 8 bands, 257 irreducible k-points): 3 s on 4 vCPUs (AMD EPYC).", "Together these used 68 vCPU-minutes."]}}